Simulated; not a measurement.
{"formula": "Sr2Al2O5", "space_group": "Ima2", "property": "phonon spectrum", "method": {"name": "harmonic phonons by finite displacements in r²SCAN", "program": "Our DFT code for the forces and phonopy 4.13 for the interpolation, with our own scripts for the force constants and sums", "known_error": "In our tests of r²SCAN, 11 of 136 crystals with a measured structure had an imaginary mode, and in 7 crystals whose lowest mode was at 20i to 73i cm⁻¹, VASP's lay within 9 cm⁻¹ of it."}, "notes": ["The force constants are from frozen waves at 5 distinct wavevectors, on a superlattice that is at least 10 Å across.", "The LO–TO splitting is from Born charges and ε∞ found by perturbation theory in our DFT code with r²SCAN.", "The optical frequencies at Γ are without the shift of the longitudinal modes.", "The zone's boundary is listed only where a wave doubles the cell.", "The dispersion's lines are in the reciprocal axes of the conventional cell, and run from Γ up to the wave that doubles the primitive cell. A point with * is interpolated, which is least sure for the lowest branches, and can make a real mode imaginary. At ζ = 0 the longitudinal modes have their shift for that direction.", "A negative frequency is an imaginary one.", "Wavevectors q are in the reciprocal axes of the conventional cell. After ≡ comes the shortest equivalent one.", "The remaining notes are on the crystal's structure and ground state.", "The gap in r²SCAN is typically 20 to 30% too narrow, by our tests."], "caution": "Some of these results are doubtful; see the notes after them.", "values": {"has_imaginary_modes": true, "most_imaginary_frequency_cm-1": -78, "most_imaginary_at": "q = (0, 1/2, 1/2)", "highest_frequency_cm-1": 899, "optical_frequencies_at_gamma_cm-1": [116, 119, 125, 130, 141, 146, 160, 161, 169, 173, 177, 197, 205, 231, 239, 249, 268, 268, 274, 278, 285, 286, 306, 313, 322, 366, 367, 390, 392, 392, 398, 402, 423, 427, 448, 450, 470, 491, 503, 532, 540, 542, 560, 607, 613, 669, 726, 780, 794, 847, 879], "highest_longitudinal_frequency_at_gamma_cm-1": 899, "frequencies_at_zone_boundary_cm-1": {"q = (0, 1/2, 1/2)": [-78, 51, 116, 119, 119, 132, 136, 141, 150, 158, 161, 172, 175, 182, 185, 221, 242, 253, 256, 270, 282, 285, 314, 325, 337, 340, 354, 363, 364, 366, 371, 382, 402, 418, 426, 429, 438, 444, 470, 501, 507, 511, 544, 549, 555, 585, 586, 594, 708, 714, 774, 784, 882, 882], "q = (0, 0, 1) ≡ (1, 0, 0)": [-29, 73, 88, 111, 118, 119, 136, 138, 139, 146, 154, 176, 180, 188, 206, 226, 235, 245, 249, 265, 271, 273, 286, 300, 303, 306, 327, 328, 328, 368, 384, 388, 398, 403, 405, 415, 434, 440, 475, 491, 502, 525, 533, 541, 563, 591, 597, 610, 704, 727, 769, 847, 860, 879], "q = (1/2, 0, 1/2)": [25, 25, 103, 103, 124, 124, 145, 145, 154, 154, 170, 170, 188, 188, 206, 206, 246, 246, 261, 261, 277, 277, 297, 297, 331, 331, 349, 349, 379, 379, 390, 390, 405, 405, 412, 412, 448, 448, 472, 472, 500, 500, 537, 537, 565, 565, 604, 604, 702, 702, 790, 790, 890, 890], "q = (1/2, 1/2, 0)": [62, 74, 93, 100, 106, 119, 134, 136, 140, 146, 156, 158, 186, 187, 196, 215, 228, 236, 238, 261, 261, 271, 289, 299, 315, 323, 351, 355, 372, 377, 396, 407, 411, 411, 419, 429, 434, 457, 468, 472, 479, 491, 505, 546, 565, 594, 614, 617, 706, 732, 779, 798, 847, 895]}, "dispersion_cm-1": {"(ζ, 0, 0)": {"ζ = 0": [0, 0, 0, 116, 119, 127, 141, 146, 160, 161, 169, 173, 177, 191, 197, 205, 231, 249, 263, 268, 268, 274, 285, 285, 302, 306, 313, 322, 366, 367, 390, 392, 393, 399, 402, 423, 427, 450, 468, 491, 503, 530, 532, 542, 560, 597, 607, 613, 669, 726, 780, 847, 859, 879], "ζ = 1/2*": [28, 48, 65, 103, 113, 125, 137, 140, 143, 158, 164, 177, 183, 187, 200, 231, 239, 241, 252, 252, 273, 281, 286, 287, 300, 306, 317, 329, 350, 368, 388, 390, 395, 399, 403, 422, 428, 445, 471, 491, 502, 527, 533, 541, 561, 597, 600, 609, 688, 727, 775, 847, 859, 879], "ζ = 1": [-29, 73, 88, 111, 118, 119, 136, 138, 139, 146, 154, 176, 180, 188, 206, 226, 235, 245, 249, 265, 271, 273, 286, 300, 303, 306, 327, 328, 328, 368, 384, 388, 398, 403, 405, 415, 434, 440, 475, 491, 502, 525, 533, 541, 563, 591, 597, 610, 704, 727, 769, 847, 860, 879]}, "(0, ζ, 0)": {"ζ = 0": [0, 0, 0, 116, 119, 125, 130, 141, 146, 160, 162, 169, 173, 177, 197, 211, 239, 247, 249, 268, 268, 278, 283, 285, 286, 306, 313, 322, 367, 373, 392, 393, 399, 401, 423, 427, 447, 448, 470, 491, 503, 522, 532, 540, 542, 575, 613, 623, 721, 726, 780, 794, 847, 899], "ζ = 1/2*": [51, 79, 97, 97, 110, 119, 130, 137, 139, 151, 154, 165, 169, 194, 203, 215, 230, 236, 236, 256, 259, 271, 294, 299, 314, 326, 348, 354, 373, 384, 386, 409, 411, 413, 418, 426, 439, 452, 471, 473, 481, 491, 504, 544, 567, 598, 606, 617, 711, 733, 773, 801, 847, 895], "ζ = 1": [-29, 73, 88, 111, 118, 119, 136, 138, 139, 146, 154, 176, 180, 188, 206, 226, 235, 245, 249, 265, 271, 273, 286, 300, 303, 306, 327, 328, 328, 368, 384, 388, 398, 403, 405, 415, 434, 440, 475, 491, 502, 525, 533, 541, 563, 591, 597, 610, 704, 727, 769, 847, 860, 879]}, "(0, 0, ζ)": {"ζ = 0": [0, 0, 0, 119, 119, 125, 130, 141, 146, 160, 161, 169, 173, 186, 205, 225, 231, 239, 252, 268, 268, 274, 278, 286, 294, 306, 313, 323, 366, 367, 390, 392, 393, 402, 423, 423, 448, 450, 470, 491, 498, 529, 540, 542, 560, 592, 607, 613, 669, 728, 780, 794, 879, 893], "ζ = 1/2*": [-56, 62, 98, 114, 124, 132, 135, 144, 151, 160, 164, 175, 177, 201, 202, 212, 232, 244, 265, 270, 272, 278, 295, 303, 323, 333, 343, 362, 377, 377, 384, 397, 404, 407, 410, 415, 432, 463, 472, 474, 490, 507, 527, 547, 562, 572, 588, 615, 692, 715, 777, 801, 889, 891], "ζ = 1": [-29, 73, 88, 111, 118, 119, 136, 138, 139, 146, 154, 176, 180, 188, 206, 226, 235, 245, 249, 265, 271, 273, 286, 300, 303, 306, 327, 328, 328, 368, 384, 388, 398, 403, 405, 415, 434, 440, 475, 491, 502, 525, 533, 541, 563, 591, 597, 610, 704, 727, 769, 847, 860, 879]}}, "density_of_states": {"bin_width_cm-1": 50, "percent_of_modes": [2, 3, 11, 10, 7, 9, 8, 9, 10, 6, 6, 6, 2, 1, 3, 3, 1, 3], "percent_imaginary": 0.9}, "mean_frequency_cm-1": null, "zero_point_energy_meV_per_atom": null, "vibrational_entropy_J_per_K_mol_atoms": null, "isochoric_heat_capacity_J_per_K_mol_atoms": null}, "structure": {"cell": {"a": 14.867, "b": 5.547, "c": 5.423}, "sites": [["Sr", "8c", 0.1116, 0.0122, 0], ["Al", "4a", 0, 0, 0.4963], ["Al", "4b", 0.25, 0.572, 0.0237], ["O", "4b", 0.25, 0.6739, 0.33], ["O", "8c", 0.0072, 0.7478, 0.2474], ["O", "8c", 0.1414, 0.0489, 0.4858]], "relaxed_in": "r²SCAN", "starting_structure": "a calculated one from the Alexandria database"}, "ground_state": {"method": "r²SCAN", "program": "our DFT code", "energy_above_hull_meV_per_atom": 52, "magnetic_order": "none"}, "notes_on_the_results": {"notes": ["There are imaginary modes at 2 of the 5 wavevectors that were calculated. The lowest calculated mode is 78i cm⁻¹ at q = (0, 1/2, 1/2). It has 43% of its kinetic energy on Al, 37% on Sr and 19% on O. Al moves furthest. So the crystal would distort at 0 K, unless zero-point motion prevents it. Heat can make such a structure stable, which harmonic phonons can't show.", "The sums over the modes don't count as values, since they need every mode to be real. With every imaginary mode, which is 0.9% of all, taken as a real one of the same size, the sums over the zone give a mean frequency of 369 cm⁻¹, a zero-point energy of 68.6 meV per atom, and at 298 K an entropy of 19.2 and a heat capacity of 18.8 J/(K·mol of atoms). The lowest gap in the spectrum runs from 625 to 669 cm⁻¹."]}, "run_times": {"this_property": ["Our DFT code, r²SCAN single point, 31 runs (18 atoms, 64 k-points): 20 to 31 s each on 4 vCPUs (AMD EPYC), summing to 12 min.", "Our DFT code, r²SCAN single point, 100 runs (36 atoms, 32 k-points): 8 to 19 s each on 16 vCPUs (AMD EPYC), summing to 23 min.", "Our DFT code, r²SCAN DFPT permittivity and Born charges with their ground state (18 atoms, 36 k-points, further k-points of its own for the field's response): 12 s on 16 vCPUs (AMD EPYC).", "phonopy, phonon spectrum and thermal properties from given force constants (18 atoms): 11 s on 4 vCPUs (Intel Xeon).", "phonopy, phonon density of states from given force constants (18 atoms): 6 s on 4 vCPUs (Intel Xeon).", "phonopy, phonon dispersion from given force constants (18 atoms): 2 s on 4 vCPUs (Intel Xeon).", "Together these used 6.9 vCPU-hours."]}}